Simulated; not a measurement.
{"formula": "LaMgMnSi2", "space_group": "I-4m2", "property": "optical response and colour of a metal", "method": {"name": "r²SCAN", "program": "dft", "known_error": "In our tests on 21 metals, its reflectance near 633 nm missed the measured one by 4 percentage points in the median, but by 19 to 28 in copper, TiN and AuAl₂, and in an earlier test by 38 in VN."}, "notes": ["The spectrum is that of independent particles, without local fields or spin–orbit coupling. The free electrons' damping isn't calculated, but taken as 0.1 eV. The transitions between bands are smeared by 0.1 eV, and their lifetimes, which would smooth peaks and dips, are left out.", "A reflectance is a flat surface's at normal incidence, and the colour is that of its mirror reflection in daylight. They and ε are means over polarisations. The film is free-standing and has that mean ε, and the sunlight is AM1.5G. The sphere is far smaller than the wavelength, and a value for a range is a mean over photon energy.", "These are the figures of the magnetic order that is given, and can change much with that order. The plasma energy and colour can be far off if the moments are false. r²SCAN misplaces the f levels of La, so the transitions from or to them are unreliable.", "The lowest plasmon is taken as the first energy at which ε₁ rises through zero with an ε₂ under 2, or under 5 if that zero is sharp. The strongest peak of energy loss can lie far higher. Over 8 eV ε₁ often grazes zero, so the plasmon can be many eV wide, and another zero could have counted. Its energy hasn't been tested against measurement.", "The remaining notes are on the crystal's structure and ground state.", "r²SCAN can give a metal moments that are too large, or that the real one lacks, and can choose the wrong order."], "values": {"unscreened_plasma_energy_of_free_electrons_eV": 3.16, "least_unscreened_plasma_energy_over_polarisations_eV": 2.94, "polarisation_of_plasmon_and_onset": "along c", "lowest_plasmon_eV": 14.17, "interband_onset_eV": null, "reflectance_percent": {"450 nm": 47, "550 nm": 47, "633 nm": 48, "650 nm": 48}, "permittivity_at_633_nm": {"ε1": 5.2, "ε2": 18}, "interband_ε2": {"0.5 eV": 37, "0.75 eV": 29, "1 eV": 26, "1.25 eV": 19, "1.5 eV": 18, "2 eV": 18, "3 eV": 14, "5 eV": 9.0}, "colour_CIELAB": {"L*": 74, "a*": 1, "b*": 1, "C*": 1}, "sunlight_absorbed_by_an_opaque_piece_percent": 50, "daylight_through_a_10_nm_film_percent": 27, "width_of_hyperbolic_range_eV": 0.0, "absorption_of_a_small_sphere_in_water_um2_per_um3": {"400 to 700 nm": 14, "700 to 1350 nm": 5.8}, "mean_interband_ε2_from_800_to_2500_nm": 25}, "structure": {"cell": {"a": 4.26, "c": 10.998}, "sites": [["La", "2a", 0, 0, 0], ["Mg", "2c", 0, 0.5, 0.25], ["Mn", "2d", 0, 0.5, 0.75], ["Si", "4e", 0, 0, 0.3889]], "relaxed_in": "r²SCAN", "starting_structure": "a calculated one from the Open Quantum Materials Database"}, "ground_state": {"method": "r²SCAN", "program": "dft", "energy_above_hull_meV_per_atom": 21, "magnetic_order": "ferromagnetic"}, "notes_on_the_results": {"notes": ["The free electrons' plasma energy is 3.16 eV (2.9 across c and 3.5 along c). The plasmon is given for light polarised along c, where the crystal conducts best. That polarisation's ε₁ first rises through zero at 1.33 eV, but with an ε₂ of 23 that is too damped to count as a plasmon. The lowest zero that is sharp, or has little loss, is the plasmon at 14.17 eV.", "Up to 8 eV, the mean ε₂ of the transitions between bands has a local peak of 39 at 0.4 eV. For light polarised along c, the ε₂ of the transitions between bands is already over 1 at 0.3 eV, the lowest energy that is looked at, so no onset is given. A clear window, in which it stays under 1 just above the plasmon, is looked for only where the plasmon lies under 5 eV.", "At 633 nm, depending on the polarisation, it reflects 47% across c and 52% along c, a contrast of 5 points.", "The absorption of a small sphere of it in water has no strong, clear peak between 0.5 and 5 eV, but rises to 56 μm² per μm³ by 5 eV. The sphere's plasmon needs ε₁ near −3.5 and a small ε₂.", "From 2.74 eV to 3.91 eV, ε₁ is negative for one polarisation and positive for another, and that is the widest of several such stretches. But to count as hyperbolic it has to be larger in size than ε₂ in both, and no such range is 0.05 eV wide. Within that stretch it comes nearest at 3.46 eV, where ε is 2.5 + 13i across c and −2.4 + 13i along c."]}, "run_times": {"this_property": ["r²SCAN single point with independent-particle optics (5 atoms, 864 k-points, 72 bands, k·p interpolation between the k-points, spin-polarised): 2.0 min on 4 vCPUs (Intel Xeon)."]}}